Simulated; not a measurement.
{"formula": "C16H18RuS2", "space_group": "P-1", "property": "Mössbauer parameters", "of": {"nucleus": "99Ru"}, "method": {"name": "r²SCAN+rVV10", "program": "dft", "known_error": "In our tests its isomer shifts missed 11 measured ones by 0.06 mm/s on average, of a range of 1.9."}, "notes": ["The parameters are for atoms at rest. Velocities are for the γ ray of 89.4 keV. The coupling is eQVzz, for the excited level's tabulated quadrupole moment Q of +231 mb (Stone, IAEA, INDC(NDS)-0833, 2021).", "The isomer shift is against Ru metal, from the density at the nucleus by a straight line that is fitted to the measured shifts of 11 sites. Four of those are complex ions, which we calculated in salts of our own choice. We haven't compared this nucleus's calculated couplings with measured ones.", "Where the asymmetry is near 1, the signs and Vzz's axis say little.", "The remaining notes are on the crystal's structure and ground state.", "In a crystal of molecules, the gap in r²SCAN+rVV10 was typically 35 to 45% narrower than by G₀W₀ in our tests."], "structure": {"cell": {"a": 8.05, "b": 9.519, "c": 10.113, "alpha": 65.75, "beta": 83.82, "gamma": 76.96}, "sites": [["Ru", "2i", 0.086, 0.3922, 0.3889], ["C", "2i", 0.0188, 0.6815, 0.7608], ["C", "2i", 0.0416, 0.5137, 0.8233], ["C", "2i", 0.0564, 0.8353, 0.2958], ["C", "2i", 0.0766, 0.9639, 0.1665], ["C", "2i", 0.1022, 0.5548, 0.1579], ["C", "2i", 0.1438, 0.2249, 0.2837], ["C", "2i", 0.2014, 0.7184, 0.3545], ["C", "2i", 0.2144, 0.4115, 0.8638], ["C", "2i", 0.2369, 0.9798, 0.1035], ["C", "2i", 0.2659, 0.4578, 0.2028], ["C", "2i", 0.2911, 0.2923, 0.2629], ["C", "2i", 0.3628, 0.737, 0.2934], ["C", "2i", 0.3814, 0.869, 0.1687], ["C", "2i", 0.4275, 0.7871, 0.8392], ["C", "2i", 0.4444, 0.7804, 0.5905], ["C", "2i", 0.4664, 0.1901, 0.3006], ["H", "2i", 0.0347, 0.9476, 0.8838], ["H", "2i", 0.0864, 0.6815, 0.117], ["H", "2i", 0.1281, 0.7363, 0.7408], ["H", "2i", 0.157, 0.0985, 0.3391], ["H", "2i", 0.2258, 0.3574, 0.9817], ["H", "2i", 0.234, 0.3188, 0.8231], ["H", "2i", 0.2483, 0.0806, 0.0035], ["H", "2i", 0.3147, 0.4789, 0.8181], ["H", "2i", 0.3054, 0.8699, 0.8146], ["H", "2i", 0.3197, 0.8593, 0.5642], ["H", "2i", 0.3721, 0.5141, 0.1938], ["H", "2i", 0.4036, 0.6672, 0.8916], ["H", "2i", 0.4244, 0.6596, 0.6322], ["H", "2i", 0.4502, 0.0678, 0.3494], ["H", "2i", 0.4737, 0.6478, 0.3445], ["H", "2i", 0.4805, 0.1996, 0.5097], ["H", "2i", 0.5075, 0.8847, 0.1234], ["H", "2i", 0.4919, 0.8083, 0.9168], ["S", "2i", 0.144, 0.1803, 0.6203], ["S", "2i", 0.1773, 0.5397, 0.5015]], "relaxed_in": "r²SCAN+rVV10", "starting_structure": "a measured one from the Crystallography Open Database"}, "values": {"sites": {"Ru": {"isomer_shift_mm_per_s": -0.54, "quadrupole_coupling_mm_per_s": 0.33, "Vzz_1e21_V_per_m2": 4.2, "asymmetry": 0.97}}}, "ground_state": {"method": "r²SCAN+rVV10", "program": "dft", "energy_above_hull_meV_per_atom": 157, "magnetic_order": "none"}, "notes_on_the_results": {"notes": ["At Ru the asymmetry is so near 1 that the quadrupole coupling and Vzz have no sign.", "By Löwdin's projections, Ru's d orbitals hold 7.11 electrons, and dxy + dx²−y² − (dxz + dyz)/2 − dz² is −0.19, with z along the axis of Vzz. These counts move charge from anions to cations, so they compare only between sites with like neighbours, and to about 0.03 electron. A positive imbalance makes Vzz more positive, but uneven p orbitals, which aren't counted, often outweigh it.", "The remaining notes are on the crystal's structure and ground state.", "Its volume ends 6% smaller than in the measured structure from which it began. The calculation leaves out thermal and zero-point expansion."]}, "run_times": {"this_property": ["r²SCAN+rVV10 single point with electric field gradients (74 atoms, 60 k-points): 40 s on 16 vCPUs (Intel Xeon).", "r²SCAN+rVV10 single point (74 atoms, 60 k-points): 37 s on 16 vCPUs (AMD EPYC).", "Together these used 21 vCPU-minutes."]}}